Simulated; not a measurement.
{"formula": "Li2CaNpCl8", "space_group": "P-1", "property": "magnetic ground state among collinear orders", "method": {"name": "r²SCAN+rVV10", "program": "dft", "known_error": "On compounds of Ce, Yb and the actinides in our tests, it told rightly whether a magnet has a net moment or is an antiferromagnet in 29 of 41, and gave moments to 30 of 43 that have no magnetic order."}, "notes": ["The moments are spins alone, and a site's is that within a sphere whose radius is about 0.4 of its atom's shortest bond.", "The values with spin–orbit coupling rest on a further run, with no atom moved and the spins started along c. All the others leave it out. A small change in an actinide's spin doesn't show that the coupling matters little.", "A partly filled 5f shell has several states in r²SCAN, and a calculation can end in one that is up to 0.1 eV per atom above the lowest, with another gap and another ranking of the magnetic orders.", "The moments on neptunium are the spins alone, without the orbital moment, which opposes the spin and is usually as large or larger. The real moments on neptunium, and their order, may be quite different, or they may vanish.", "r²SCAN puts the filled 5f levels of neptunium too high and the empty ones too low, so the real gap may be much wider than r²SCAN's, as it was by 1.5 to 2 eV in our tests of three dioxides."], "caution": "Some of these results are doubtful; see the notes after them.", "structure": {"cell": {"a": 6.359, "b": 6.454, "c": 8.161, "alpha": 73.28, "beta": 89.79, "gamma": 78.34}, "sites": [["Li", "2i", 0.4542, 0.3597, 0.1749], ["Ca", "1a", 0, 0, 0], ["Np", "1b", 0, 0, 0.5], ["Cl", "2i", 0.1169, 0.2314, 0.6838], ["Cl", "2i", 0.106, 0.2527, 0.2025], ["Cl", "2i", 0.3784, 0.7509, 0.5466], ["Cl", "2i", 0.3926, 0.7417, 0.0572]], "relaxed_in": "r²SCAN+rVV10", "starting_structure": "a calculated one from the Alexandria database"}, "values": {"magnetic_order": "ferromagnetic", "kind_of_order_is_decided_in_this_method": false, "net_moment_μB_per_formula_unit": 3.0, "magnetisation_T": 0.11, "site_moments_μB": {"Np": 2.85}, "with_spin_orbit": {"sizes_of_spin_moments_μB": {"Np": 2.71}, "net_spin_moment_μB_per_formula_unit": 2.87}, "without_it_on_the_same_k_points": {"sizes_of_spin_moments_μB": {"Np": 2.85}, "net_spin_moment_μB_per_formula_unit": 3.0}, "list_of_orders": [{"order": "spins opposed in all of the Np–Np pairs at 6.36 Å, none at 6.45 Å and all at 8.16 Å", "energy_meV_per_magnetic_atom": -152}, {"order": "spins opposed in all of the Np–Np pairs at 6.36 Å, all at 6.45 Å and all at 8.16 Å", "energy_meV_per_magnetic_atom": -152}, {"order": "parallel spins", "energy_meV_per_magnetic_atom": 0}, {"order": "spins opposed in none of the Np–Np pairs at 6.36 Å, none at 6.45 Å and all at 8.16 Å", "energy_meV_per_magnetic_atom": 0.0}]}, "ground_state": {"method": "r²SCAN+rVV10", "program": "dft", "energy_above_hull_meV_per_atom": 38}, "notes_on_the_results": {"notes": ["By their coarse meshes of k-points, the list's energies can be several meV off.", "The magnetic order is undecided, since the lowest states are too close to rank with confidence. One of them has opposed spins and no net moment, and the values are for another.", "This is the lowest state found from nine collinear starts. The list's distances and energies, per Np, are from rougher runs with fewer k-points, on the structure relaxed from parallel spins. With the full k-points, and relaxed only where that promised a gain, the best other state lies within 0.1 meV per Np of it. The list leaves out further states, from 0.0 up.", "The rougher runs and the final ones disagree by far more than their k-points explain, so they probably reached different fillings of the orbitals. So the differences from parallel spins in the list aren't couplings of the spins, and the order is in doubt."]}}